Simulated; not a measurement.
{"formula": "GaAl7N8", "space_group": "Cm", "property": "a dopant's or impurity's charge states, levels and formation energy", "of": {"defect": "Fe on Ga's site"}, "series": ["Guests on Ga's site in GaAl7N8 (Cm)", "Fe on Ga's site in different crystals"], "results": {"r²SCAN": {"method": {"name": "r²SCAN supercell at one k-point, searched from several starting structures in PBEsol, corrected for its size, and set against HSE06's band edges, with the energies of the states that are stable or nearly so from a larger supercell of 128 atoms", "program": "VASP 6.6.1 for the supercells and the alignment of the band edges, and our DFT code for the host's permittivities, gap in HSE06 and competing phases, with our own scripts for the search, the relaxations and the size correction", "known_error": "As it's run here, against 45 measured levels of 3d metals on a site (19 in Si or Ge), this method was 0.21 eV off on average, or 17% of the gap (101% at worst), and mostly too high, where guessing mid-gap is 24% off. Any that it didn't find in the gap (8) count as at its edge. That missed our pass mark, since it often mistook the change from one guest to another. As it's run here, 30 levels of 3d metals were 0.19 eV from measured ones on average, or 22% of their mean depth, and mostly too high. Any that it didn't find in the gap (1) count as at its edge. The tests of the method as it's run here weren't blind: the calculation, and our rules for which values count, were refined after results on those cases had been seen, though nothing was fitted to them. With earlier builds and no larger supercell, a blind test passed our mark on 28 levels of Ti to Cu, nearly all in tetrahedral semiconductors, whose depths were 0.18 eV from measured ones on average (21% of the mean depth), though both in gaps of over 3.5 eV were 0.8 eV too high. Formation energies were checked only for 8 interstitial 3d metals in Si, and were 0.43 eV (16%) from measured ones on average, and mostly too low.", "formation_energies": "They are VASP's, all lowered by 0.03 eV, which is our DFT code's difference from it on single points at a charge of 0, each with its own elements. That is because VASP's PAW files here are lighter."}, "values": {"host_band_gap_in_HSE06_eV": 5.23, "stable_charges": [2, 1, 0, -1], "transition_levels": [{"charges": "+2/+1", "above_valence_band_eV": 0.26, "below_conduction_band_eV": 4.97}, {"charges": "+1/0", "above_valence_band_eV": 0.9, "below_conduction_band_eV": 4.33}, {"charges": "0/-1", "above_valence_band_eV": 3.68, "below_conduction_band_eV": 1.55}], "formation_energy_with_fermi_level_at_valence_band_top_eV": {"+3": 0.38, "+2": 0.26, "+1": 0.52, "0": 1.42, "-1": 5.09, "-2": 10.65}, "formation_energy_with_fermi_level_in_mid_gap_eV": 1.42, "growth_for_these_energies": {"favours_the_defect": "most", "chemical_potentials_from_elements_at_0_K_eV": {"Fe": -0.09, "Ga": -0.27}, "in_equilibrium_with": ["N₂ gas at 1000 K and 1 bar", "solid Fe₃Ga from the Materials Project", "solid GaN from the Materials Project"]}, "unpaired_electrons": {"+2": 3, "+1": 4, "0": 5, "-1": 4}, "capture_of_a_carrier": {"charge_before": -1, "captures": "hole", "zero_phonon_line_eV": 3.68, "relaxation_energy_eV": 0.61, "mean_phonon_energy_meV": 85, "huang_rhys_factor": 7.3, "classical_barrier_to_nonradiative_capture_eV": 3.82, "emission_peak_if_radiative_eV": 3.06, "emission_width_at_300_K_eV": 0.56}}, "bader_charges": {"method": "Bader's partition of r²SCAN's density in our DFT code, on VASP's structures and spins, in units of e. They are usually much smaller than formal charges.", "by_the_cell's_charge": {"+2": {"guest": 1.57, "atom_that_it_replaces": 1.65, "nearest_neighbours": [{"element": "N", "count": 4, "mean_charge": -1.94, "in_the_perfect_crystal": -2.29}]}, "+1": {"guest": 1.55, "atom_that_it_replaces": 1.65, "nearest_neighbours": [{"element": "N", "count": 4, "mean_charge": -2.1, "in_the_perfect_crystal": -2.29}]}, "0": {"guest": 1.52, "atom_that_it_replaces": 1.65, "nearest_neighbours": [{"element": "N", "count": 4, "mean_charge": -2.26, "in_the_perfect_crystal": -2.29}]}, "−1": {"guest": 1.17, "atom_that_it_replaces": 1.65, "nearest_neighbours": [{"element": "N", "count": 4, "mean_charge": -2.36, "in_the_perfect_crystal": -2.29}]}}}, "second_code": {"method": "Our DFT code repeated the stable states in r²SCAN as single points on VASP's structures and spins, with its own PAW files and its own energies of the elements. It then searched each for a lower electronic state, with the spin free and the atoms held. The structures, the band edges, any change in a larger supercell and any hydrogen-like estimate are taken from the first calculation, so those aren't checked.", "levels_above_valence_band": {"(+2/+1)": {"VASP_eV": 0.26, "dft_eV": 0.3, "difference_as_percent_of_the_gap": 0.9}, "(+1/0)": {"VASP_eV": 0.9, "dft_eV": 0.93, "difference_as_percent_of_the_gap": 0.7}, "(0/−1)": {"VASP_eV": 3.68, "dft_eV": 3.68, "difference_as_percent_of_the_gap": 0.0}}, "formation_energy_from_the_elements_in_mid_gap": {"VASP_eV": 1.63, "dft_eV": 1.6, "difference_as_percent": -1.7}, "search_by_charge": {"+2": "It found no state more than 0.05 eV lower.", "+1": "It found no state more than 0.05 eV lower.", "0": "It found no state more than 0.05 eV lower.", "−1": "It found no state more than 0.05 eV lower."}}}, "HSE06": {"method": {"name": "HSE06 supercell at one k-point, with the atoms relaxed from where r²SCAN left them after a search in PBEsol, and corrected for its size, with r²SCAN's changes of energy in a larger supercell of 128 atoms", "program": "Our DFT code, after the semilocal runs in VASP 6.6.1, with our own scripts for the search, the relaxations and the size correction", "known_error": "As it's run here, against 45 measured levels of 3d metals on a site (19 in Si or Ge), this method was 0.18 eV off on average, or 16% of the gap (101% at worst), where guessing mid-gap is 24% off. Any that it didn't find in the gap (7) count as at its edge. That missed our pass mark, since it often mistook the change from one guest to another. As it's run here, 30 levels of 3d metals were 0.18 eV from measured ones on average, or 21% of their mean depth. Any that it didn't find in the gap (5) count as at its edge. The tests of the method as it's run here weren't blind: the calculation, and our rules for which values count, were refined after results on those cases had been seen, though nothing was fitted to them."}, "values": {"host_band_gap_eV": 5.23, "stable_charges": [1, 0, -1], "transition_levels": [{"charges": "+1/0", "above_valence_band_eV": 0.35, "below_conduction_band_eV": 4.88}, {"charges": "0/-1", "above_valence_band_eV": 3.29, "below_conduction_band_eV": 1.94}], "capture_of_a_carrier": {"charge_before": -1, "captures": "hole", "zero_phonon_line_eV": 3.29, "relaxation_energy_eV": 0.67, "mean_phonon_energy_meV": 87, "huang_rhys_factor": 7.7, "classical_barrier_to_nonradiative_capture_eV": 2.55, "emission_peak_if_radiative_eV": 2.62, "emission_width_at_300_K_eV": 0.59}}}, "DD-RSH-CAM": {"method": {"name": "DD-RSH-CAM supercell at one k-point, with the atoms relaxed from where r²SCAN left them after a search in PBEsol, and corrected for its size, with r²SCAN's changes of energy in a larger supercell of 128 atoms", "program": "Our DFT code, after the semilocal runs in VASP 6.6.1, with our own scripts for the search, the relaxations and the size correction", "known_error": "As it's run here, against 42 measured levels of 3d metals on a site (19 in Si or Ge), this method was 0.23 eV off on average, or 19% of the gap (89% at worst), where guessing mid-gap is 24% off. Any that it didn't find in the gap (7) count as at its edge. That missed our pass mark, since it often mistook the change from one guest to another. It gave no value for 3 more. As it's run here, 27 levels of 3d metals were 0.44 eV from measured ones on average, or 51% of their mean depth. We count that as a miss. Any that it didn't find in the gap (7) count as at its edge. It gave no value for 3 more, which may be the harder ones. The tests of the method as it's run here weren't blind: the calculation, and our rules for which values count, were refined after results on those cases had been seen, though nothing was fitted to them."}, "values": {"host_band_gap_eV": 5.99, "stable_charges": [1, 0, -1], "transition_levels": [{"charges": "+1/0", "above_valence_band_eV": 0.51, "below_conduction_band_eV": 5.48}, {"charges": "0/-1", "above_valence_band_eV": 4.14, "below_conduction_band_eV": 1.85}], "capture_of_a_carrier": {"charge_before": -1, "captures": "hole", "zero_phonon_line_eV": 4.14, "relaxation_energy_eV": 0.79, "mean_phonon_energy_meV": 87, "huang_rhys_factor": 9.1, "classical_barrier_to_nonradiative_capture_eV": 3.52, "emission_peak_if_radiative_eV": 3.35, "emission_width_at_300_K_eV": 0.64}}}}, "agreement": "The functionals r²SCAN, HSE06 and DD-RSH-CAM agree that this defect can turn positive (a donor level) or negative (an acceptor level), but not on its charges: in r²SCAN it is stable at a charge of +2, +1, 0 and −1; in HSE06 and DD-RSH-CAM at +1, 0 and −1. A level counts here however deep it is, and needn't dope the crystal. Of the levels that can be compared, (+1/0) differs most: r²SCAN, HSE06 and DD-RSH-CAM put it 17%, 7% and 9% of the way up their gaps, and differ by 10% of the gap. These results aren't independent: the hybrids start from r²SCAN's structures and spins, or from each other's, and try no other charge, and r²SCAN takes HSE06's band edges.", "formation_energy_from_the_elements_in_mid_gap": {"about": "The guest comes from its element at 0 K, and any atom that it replaces returns to its own, so no compound limits their chemical potentials. The Fermi level is in the middle of HSE06's gap, and each method has its own lowest charge there. The elements have r²SCAN's structures and magnetic orders in each method, but for weak moments and moves worth under 0.05 eV, and any change that r²SCAN found in a larger supercell is added in each. Unless it's noted otherwise, the r²SCAN and rev-vdW-DF2 values are VASP's, shifted by our DFT code's difference from it on single points in r²SCAN. The HSE06 value comes from the same code and supercells as its levels, with no dispersion forces. The rev-vdW-DF2 value comes from single points in VASP on r²SCAN's structures and spins, at each charge within 0.5 eV of the lowest in r²SCAN. HSE06's and rev-vdW-DF2's formation energies haven't been checked against measurements. HSE06's value rests on elemental Fe, and a hybrid is poorly suited to a magnetic metal.", "r²SCAN": {"program": "VASP, shifted towards our DFT code", "charge": 0, "energy_eV": 1.6}, "HSE06": {"program": "our DFT code", "charge": 0, "energy_eV": 1.11, "by_charge_with_fermi_level_at_valence_band_top_eV": {"+1": 0.76, "0": 1.11, "−1": 4.4}}, "rev-vdW-DF2": {"program": "VASP, shifted towards our DFT code", "charge": 0, "energy_eV": 2.0}, "agreement": {"on_the_sign": "they agree", "spread_eV": 0.89, "spread_as_percent_of_the_mean_size": 57}}, "explaining_quantities": {"about": "These are for the first supercell, and the charges that came out stable, except those whose energy is only an estimate. Each functional relaxes from the last one's structure, and stops once it's predicted to gain under 8 meV more (16 in r²SCAN, after its first step), so distances may be a few hundredths of an Å off its own minimum, or still the last one's. One k-point can split bonds that should be equal, by as much as 6% for a soft centre in a narrow gap, and so a splitting of that size doesn't show a real distortion. A guest's move off its site may be false too. Orbitals are Kohn–Sham ones at the supercell's one k-point, which misses the band edges, and count from that functional's own valence-band top with no correction for the cell's charge, so they aren't transition levels. The nearest atoms needn't all be bonded.", "host_band_edges_on_r²SCAN's_structure_with_the_mean_potentials_aligned": {"r²SCAN": {"valence_band_top_eV": 0.0, "conduction_band_bottom_eV": 4.48}, "HSE06": {"valence_band_top_eV": -0.63, "conduction_band_bottom_eV": 4.59}}, "host_static_permittivity_in_r²SCAN_principal_values": [8.0, 8.0, 9.3], "r²SCAN": {"moments_and_shares": "within VASP's atomic spheres", "nearest_atoms_of_the_replaced_atom_Å": {"N": [1.94, 1.94, 1.94, 1.95]}, "by_charge": {"+2": {"nearest_atoms_Å": {"N": [1.84, 1.84, 1.84, 1.86]}, "guest_off_its_site_Å": 0.04, "largest_move_of_a_host_atom_Å": 0.15, "the_cell's_moment_μB": 3, "moment_on_the_guest_μB": 2.66, "highest_filled_orbital": {"eV": 0.07, "percent_on_the_guest": 40}, "lowest_empty_orbital": {"eV": 0.56, "percent_on_the_guest": 44}}, "+1": {"nearest_atoms_Å": {"N": [1.87, 1.91, 1.91, 1.92]}, "guest_off_its_site_Å": 0.01, "largest_move_of_a_host_atom_Å": 0.09, "the_cell's_moment_μB": 4, "moment_on_the_guest_μB": 3.35, "highest_filled_orbital": {"eV": 0.29, "percent_on_the_guest": 35}, "lowest_empty_orbital": {"eV": 0.62, "percent_on_the_guest": 41}}, "0": {"nearest_atoms_Å": {"N": [1.96, 1.96, 1.96, 1.97]}, "guest_off_its_site_Å": 0.01, "largest_move_of_a_host_atom_Å": 0.02, "the_cell's_moment_μB": 5, "moment_on_the_guest_μB": 3.89, "highest_filled_orbital": {"eV": 0.46, "percent_on_the_guest": 34}, "lowest_empty_orbital": {"eV": 2.68, "percent_on_the_guest": 91}}, "-1": {"nearest_atoms_Å": {"N": [2.02, 2.02, 2.04, 2.05]}, "guest_off_its_site_Å": 0.0, "largest_move_of_a_host_atom_Å": 0.1, "the_cell's_moment_μB": 4, "moment_on_the_guest_μB": 3.42, "highest_filled_orbital": {"eV": 3.2, "percent_on_the_guest": 92}, "lowest_empty_orbital": {"eV": 4.02, "percent_on_the_guest": 93}}}}, "HSE06": {"moments_and_shares": "Hirshfeld's and Voronoi's, in our DFT code", "nearest_atoms_of_the_replaced_atom_Å": {"N": [1.93, 1.93, 1.94, 1.95]}, "by_charge": {"+1": {"nearest_atoms_Å": {"N": [1.88, 1.9, 1.9, 1.91]}, "guest_off_its_site_Å": 0.02, "largest_move_of_a_host_atom_Å": 0.09, "the_cell's_moment_μB": 4, "moment_on_the_guest_μB": 3.58, "highest_filled_orbital": {"eV": -0.01, "percent_on_the_guest": 14}, "lowest_empty_orbital": {"eV": 1.15, "percent_on_the_guest": 24}}, "0": {"nearest_atoms_Å": {"N": [1.95, 1.95, 1.95, 1.97]}, "guest_off_its_site_Å": 0.01, "largest_move_of_a_host_atom_Å": 0.02, "the_cell's_moment_μB": 5, "moment_on_the_guest_μB": 4.02, "highest_filled_orbital": {"eV": 0.17, "percent_on_the_guest": 13}, "lowest_empty_orbital": {"eV": 4.14, "percent_on_the_guest": 79}}, "-1": {"nearest_atoms_Å": {"N": [2.02, 2.03, 2.04, 2.06]}, "guest_off_its_site_Å": 0.01, "largest_move_of_a_host_atom_Å": 0.1, "the_cell's_moment_μB": 4, "moment_on_the_guest_μB": 3.5, "highest_filled_orbital": {"eV": 2.2, "percent_on_the_guest": 82}, "lowest_empty_orbital": {"eV": 5.91, "percent_on_the_guest": 72}}}}, "DD-RSH-CAM": {"moments_and_shares": "Hirshfeld's and Voronoi's, in our DFT code", "nearest_atoms_of_the_replaced_atom_Å": {"N": [1.93, 1.93, 1.94, 1.95]}, "by_charge": {"+1": {"nearest_atoms_Å": {"N": [1.92, 1.92, 1.93, 2.02]}, "guest_off_its_site_Å": 0.05, "largest_move_of_a_host_atom_Å": 0.08, "the_cell's_moment_μB": 4, "moment_on_the_guest_μB": 4.15, "highest_filled_orbital": {"eV": -0.24, "percent_on_the_guest": 4}, "lowest_empty_orbital": {"eV": 1.79, "percent_on_the_guest": 10}}, "0": {"nearest_atoms_Å": {"N": [1.96, 1.96, 1.96, 1.98]}, "guest_off_its_site_Å": 0.01, "largest_move_of_a_host_atom_Å": 0.03, "the_cell's_moment_μB": 5, "moment_on_the_guest_μB": 4.29, "highest_filled_orbital": {"eV": -0.03, "percent_on_the_guest": 4}, "lowest_empty_orbital": {"eV": 6.01, "percent_on_the_guest": 59}}, "-1": {"nearest_atoms_Å": {"N": [2.04, 2.04, 2.06, 2.08]}, "guest_off_its_site_Å": 0.02, "largest_move_of_a_host_atom_Å": 0.12, "the_cell's_moment_μB": 4, "moment_on_the_guest_μB": 3.65, "highest_filled_orbital": {"eV": 1.54, "percent_on_the_guest": 79}, "lowest_empty_orbital": {"eV": 7.15, "percent_on_the_guest": 2}}}}}, "structure": {"host": {"relaxed_in": "r²SCAN", "relaxed_by": "our DFT code", "cell": {"a": 10.019, "b": 6.231, "c": 7.364, "beta": 132.87}, "sites": [["Ga", "2a", 0, 0, 0], ["Al", "2a", 0.0854, 0, 0.6667], ["Al", "2a", 0.5012, 0, 0.0005], ["Al", "2a", 0.5827, 0, 0.666], ["Al", "4b", 0.2511, 0.2502, 0.5008], ["Al", "4b", 0.3348, 0.2494, 0.1681], ["N", "2a", 0.3109, 0, 0.0007], ["N", "2a", 0.3929, 0, 0.6667], ["N", "2a", 0.8052, 0, 1], ["N", "2a", 0.8928, 0, 0.6602], ["N", "4b", 0.0613, 0.2506, 0.5008], ["N", "4b", 0.1471, 0.2548, 0.1709]], "starting_structure": "an ordered model of a disordered alloy, made by putting other elements into a structure from the Materials Project or the Crystallography Open Database and relaxing it with the learned potential PET-OMat"}, "defect_in_r²SCAN": {"supercell_vectors_Å": [[-5.009, -6.231, -5.396], [5.009, -6.231, 5.396], [-5.01, -6.231, 5.398]], "the_16_nearest_atoms_from_the_guest_by_charge_Å": {"+2": [["N", -1.84, 0.0, 0.0], ["N", 0.55, 1.49, 0.93], ["N", 0.55, -1.49, 0.93], ["N", 0.55, 0.0, -1.78], ["Al", 2.53, 0.0, -1.78], ["N", 3.1, 0.0, 0.01], ["Al", 2.53, 1.54, 0.92], ["Al", 2.53, -1.54, 0.92], ["Al", -2.51, 0.0, -1.85], ["Al", -2.51, -1.61, 0.95], ["Al", -2.51, 1.61, 0.95], ["Al", -0.04, -1.59, -2.7], ["Al", -0.04, 1.59, -2.7], ["Al", -0.04, 3.14, -0.02], ["Al", -0.04, -3.14, -0.02], ["Al", -0.04, 1.54, 2.78]], "+1": [["N", -1.87, 0.0, 0.01], ["N", 0.57, 1.58, 0.91], ["N", 0.57, -1.58, 0.91], ["N", 0.59, 0.0, -1.83], ["Al", 2.51, 1.55, 0.9], ["Al", 2.51, -1.55, 0.9], ["Al", -2.48, -1.6, 0.93], ["Al", -2.48, 1.6, 0.93], ["N", 3.1, 0.0, 0.0], ["Al", 2.52, 0.0, -1.8], ["Al", -2.49, 0.0, -1.85], ["Al", -0.01, -1.58, -2.71], ["Al", -0.01, 1.58, -2.71], ["Al", -0.01, -1.56, 2.73], ["Al", -0.01, 1.56, 2.73], ["Al", -0.01, 3.14, -0.02]], "0": [["N", 0.62, 1.61, 0.94], ["N", 0.62, -1.61, 0.94], ["N", 0.63, 0.0, -1.86], ["N", -1.97, 0.0, 0.0], ["Al", -2.5, -1.56, 0.91], ["Al", 2.51, 1.56, 0.91], ["Al", 2.51, -1.56, 0.91], ["Al", -2.5, 1.57, 0.91], ["Al", -2.51, 0.0, -1.81], ["Al", 2.53, 0.0, -1.8], ["N", 3.11, 0.0, 0.01], ["Al", 0.0, -1.56, -2.7], ["Al", 0.0, 1.56, -2.7], ["Al", 0.0, -3.12, 0.0], ["Al", 0.0, 3.12, 0.0], ["Al", 0.0, -1.56, 2.71]], "-1": [["N", 0.63, 1.67, 0.95], ["N", 0.63, -1.67, 0.95], ["N", 0.68, 0.0, -1.92], ["N", -2.05, 0.0, 0.03], ["Al", -2.49, 0.0, -1.77], ["Al", 2.49, 1.55, 0.91], ["Al", 2.49, -1.55, 0.91], ["Al", -2.51, 1.55, 0.91], ["Al", -2.51, -1.55, 0.91], ["Al", 0.01, -1.54, -2.7], ["Al", 0.01, 1.54, -2.7], ["Al", 2.53, 0.0, -1.81], ["Al", 0.01, 1.57, 2.69], ["Al", 0.01, -1.57, 2.69], ["N", 3.12, 0.0, 0.01], ["Al", 0.01, 3.12, 0.0]]}}}, "notes": {"on all the methods": ["Charges from +3 to −3 were calculated, in a supercell of 64 atoms whose images lie 9.6 Å apart. There, at one mean-value k-point, away from Γ, VASP relaxed 74 defect structures with PBEsol, and then, with r²SCAN, the best at each charge that the defect held. A relaxation stops, often at its first step in the second functional, once it is predicted to gain under 4 meV more in the first or 8 meV in the second (16 after its first step), and that gain is counted. One that runs out of steps may have up to 50 meV left. The size correction (after Kumagai and Oba) uses a static permittivity of 8.0 to 9.3 by axis. Of the structures in PBEsol, 24 began from random distortions, at charges of +3, +2, +1, 0, −1 and −2. Where PBEsol left other forms near the best there, the lowest few were relaxed in r²SCAN too. Last, two in PBEsol began from the best structure of a nearby charge. That stage found no clearly lower state that is counted.", "Only the nearest neighbours are listed, so longer bonds may be left out.", "Every value leaves out spin–orbit coupling, which in r²SCAN hardly changes the host's gap.", "The host was relaxed with its symmetry kept. On a coarser k-mesh that both codes took, VASP's gap with the supercell's PAW files differs from our DFT code's in HSE06 by −0.008 eV (−0.2%), and in DD-RSH-CAM by −0.045 eV (−0.7%). The conduction-band bottom is set by our DFT code's gap, so depths below it from VASP's cells would change by as much against VASP's own.", "DD-RSH-CAM's share of exact exchange comes from the electronic permittivity in r²SCAN, and wasn't made self-consistent. Fitted to the screening in the random-phase approximation on r²SCAN's bands, its inverse range is 1.44 Å⁻¹.", "The search can still miss a lower structure. In 91 settled defects of a random sample, twelve further random starting structures at each charge that they held lowered the least energy at some Fermi level by over 0.1 eV in 11, in r²SCAN's first supercell. The median of those falls was 0.4 eV (17% of the gap), and the largest 1.9 eV. Counting unstable charges too, 27 of 424 states fell by over 0.1 eV. This record's values include no such further random structures.", "To scale any error here, 0.1 eV is 1.9% of this crystal's gap in HSE06. The tests and other runs of ours that the methods' notes cite mostly used earlier builds of the programs."], "on r²SCAN": ["Aligned by the mean electrostatic potential, HSE06's valence-band top lies 0.63 eV below r²SCAN's, and its conduction-band bottom 0.11 eV above r²SCAN's, whose gap is 4.48 eV with the supercell's settings. Unless it is said below, a deep level stays put while those edges move, so its depth changes by that edge's shift.", "With r²SCAN, VASP also relaxed the states that are stable or nearly so in a larger supercell, of 128 atoms whose images lie 11.8 Å apart, and corrected them likewise. That changed their energies by +0.06 eV at +3, +0.13 eV at +2, +0.04 eV at +1, +0.02 eV at 0 and −0.01 eV at −1. The results include those changes, while the structures and the relaxation that follows a capture are the first cell's. Any other charge takes the change of the nearest one that was repeated. Counting from the valence-band top, the first cell alone gave (+2/+1) at 0.35 eV; (+1/0) at 0.91 eV; (0/−1) at 3.70 eV.", "At a charge of −1, with four unpaired electrons and 93% of the atoms' spin on one Fe, it has 4 N at 2.02 to 2.05 Å, where Ga had 4 N at 1.94 Å. At a charge of 0, with five unpaired electrons and 85% of the atoms' spin on one Fe, it has 4 N at 1.96 Å, where Ga had 4 N at 1.94 Å. At a charge of +1, with four unpaired electrons and 86% of the atoms' spin on one Fe, it has 4 N at 1.87 to 1.92 Å, where Ga had 4 N at 1.94 Å. At a charge of +2, with three unpaired electrons and 90% of the atoms' spin on one Fe, it has 4 N at 1.85 Å, where Ga had 4 N at 1.94 Å.", "These energies put the crystal 2 meV per atom above its competing phases of other formulas, which is within the functional's error, so it is taken as level with them, which narrows the chemical potentials' range or fixes them.", "At a charge of −1 the defect can capture a hole from the valence-band top, which frees 3.68 eV. The atoms then move, by 0.7 amu^½ Å in mass-weighted distance, and give 0.61 eV to phonons, so the emission peaks at 3.06 eV. Of that relaxation, 0.25 eV is the correction for the cell's size, mostly for the ions' polarisation beyond it. The motion and its forces are only those within the cell. By the forces that set off that motion, the phonons' mean energy is 85 meV, and so the Huang–Rhys factor is 7.3. That makes the band 0.54 eV wide at half its height in the cold, and 0.56 eV at 300 K. The two states' parabolas cross 3.8 eV up, which is the classical barrier to capture without light. Any error in HSE06's gap passes into these energies. Stiff modes rule the phonons' mean energy, so the Huang–Rhys factor is a lower bound. This isn't the light of a transition within Fe's own d or f shells, which wasn't calculated. In our tests of an earlier version of this method in GaN, emission peaks were 0.15 to 0.9 eV too low, or 4 to 26% of its gap.", "Where Fe has a partly filled d or f shell, its levels are less sure, since r²SCAN misplaces such a shell. That near the valence-band top, and at so high a charge, (+2/+1) may not lie in the gap at all, given the error of the correction for the cell's size.", "With the Fermi level at the valence-band top, the formation energy is 16.84 eV at a charge of −3. By these runs that charge is never stable, and in a larger cell the defect may not keep it.", "N₂ is taken as no richer than at 1000 K and 1 bar, and all else is at 0 K. With the Fermi level less than 0.13 eV below the conduction-band bottom its energy is below zero, so it would form until it had pushed the Fermi level back.", "At a charge of +3, where it isn't stable, the last carriers may be the band's own, which only so small a cell holds near the defect. The size correction reaches 2.1 eV in the first supercell, so the energy at a charge of +3 is less sure. The level (+2/+1) lies inside r²SCAN's own valence band, and would leave the gap if it moved with that edge to HSE06's. HSE06 often makes so wide a gap too narrow, by a few tenths of an eV or, in the widest, by over 2 eV, so levels may lie further from one edge or both than is given, and one just inside the true gap may be missed. The edges' error also passes into the formation energies of charged states, and of those with a shallow or localised carrier.", "The chemical potentials rest on energies at 0 K in r²SCAN, by our DFT code, of the elements, the host and any competing phases, each relaxed within its symmetry and searched for lower magnetic states in small cells. Those phases were picked from lists of known and predicted crystals by earlier calculations and learned potentials' estimates, so one may have been missed. Unmeasured cells that seem to be only the host with a little of the guest weren't counted."], "on HSE06": ["Our DFT code then relaxed the perfect cell and eight of the defect's structures in HSE06, on the same lattice. The perfect cell's atoms moved by up to 0.01 Å, which gained 0.01 eV, and the defect's structures were given the same moves beforehand. The valence-band top and the gap of 5.23 eV are HSE06's by our DFT code for the crystal's own cell, whose atoms were relaxed likewise, but on a k-mesh and with its symmetry kept. That hardly changed the gap.", "At each structure's end our DFT code searched for a lower electronic state, with the net spin free. The atoms were held in that search, so it can miss a state that is lower only once they have moved. For the states that count it found none more than 0.03 eV lower.", "With r²SCAN, VASP also relaxed the states that are stable or nearly so in a larger supercell, of 128 atoms whose images lie 11.8 Å apart, and corrected them likewise. That changed their energies by +0.06 eV at +3, +0.13 eV at +2, +0.04 eV at +1, +0.02 eV at 0 and −0.01 eV at −1. HSE06 wasn't run in that cell, and its energies at those charges are given the same changes. Any other charge takes the change of the nearest one that was repeated.", "As the Fermi level rises through the gap, the defect's charge goes from +1 to 0, then −1. (+1/0) lies 0.35 eV above the valence-band top and 4.88 eV below the conduction-band bottom. (0/−1) lies 3.29 eV above the valence-band top and 1.94 eV below the conduction-band bottom.", "Counting from the valence-band top, the study from r²SCAN's energies, in the same gap, has (+2/+1) at 0.26 eV; (+1/0) at 0.90 eV; (0/−1) at 3.68 eV.", "At a charge of −1, with four unpaired electrons and 87% of the atoms' spin on one Fe, it has 4 N at 2.02 to 2.06 Å, where Ga had 4 N at 1.93 Å. At a charge of 0, with five unpaired electrons and 80% of the atoms' spin on one Fe, it has 4 N at 1.96 Å, where Ga had 4 N at 1.93 Å. At a charge of +1, with four unpaired electrons and 81% of the atoms' spin on one Fe, it has 4 N at 1.88 to 1.91 Å, where Ga had 4 N at 1.93 Å.", "The defect's own relaxation in HSE06 gained 0.02 eV at +3, 0.01 eV at +2, 0.01 eV at +1, 0.01 eV at 0, 0.02 eV at −1, 0.02 eV at −2 and 0.02 eV at −3.", "At a charge of −1 the defect can capture a hole from the valence-band top, which frees 3.29 eV. The atoms then move, by 0.7 amu^½ Å in mass-weighted distance, and give 0.67 eV to phonons, so the emission peaks at 2.62 eV. Of that relaxation, 0.25 eV is the correction for the cell's size, mostly for the ions' polarisation beyond it. The motion and its forces are only those within the cell. By the forces that set off that motion, the phonons' mean energy is 87 meV, and so the Huang–Rhys factor is 7.7. That makes the band 0.57 eV wide at half its height in the cold, and 0.59 eV at 300 K. The two states' parabolas cross 2.5 eV up, which is the classical barrier to capture without light. Any error in HSE06's gap passes into these energies. Stiff modes rule the phonons' mean energy, so the Huang–Rhys factor is a lower bound. This isn't the light of a transition within Fe's own d or f shells, which wasn't calculated. This hybrid's light, as it's calculated here, wasn't checked against measurement.", "Where Fe has a partly filled d or f shell, its levels are less sure, since its starting structures and spins come from semilocal functionals, and a hybrid too can misplace such a shell.", "HSE06 often makes so wide a gap too narrow, by a few tenths of an eV or, in the widest, by over 2 eV, so levels may lie further from one edge or both than is given, and one just inside the true gap may be missed."], "on DD-RSH-CAM": ["Our DFT code then relaxed the perfect cell and eight of the defect's structures in DD-RSH-CAM, on the same lattice. The perfect cell's atoms moved by up to 0.01 Å, which gained 0.00 eV, and the defect's structures were given the same moves beforehand. The valence-band top and the gap of 5.99 eV are DD-RSH-CAM's by our DFT code for the crystal's own cell, whose atoms were relaxed likewise, but on a k-mesh and with its symmetry kept. That hardly changed the gap. DD-RSH-CAM's share of exact exchange falls from 100% at short range to 23% at long range, which is the inverse of the crystal's electronic permittivity, and is half way between at 0.3 Å.", "At each structure's end our DFT code searched for a lower electronic state, with the net spin free. The atoms were held in that search, so it can miss a state that is lower only once they have moved. For the states that count it found none more than 0.03 eV lower.", "With r²SCAN, VASP also relaxed the states that are stable or nearly so in a larger supercell, of 128 atoms whose images lie 11.8 Å apart, and corrected them likewise. That changed their energies by +0.06 eV at +3, +0.13 eV at +2, +0.04 eV at +1, +0.02 eV at 0 and −0.01 eV at −1. DD-RSH-CAM wasn't run in that cell, and its energies at those charges are given the same changes. Any other charge takes the change of the nearest one that was repeated.", "As the Fermi level rises through the gap, the defect's charge goes from +1 to 0, then −1. (+1/0) lies 0.51 eV above the valence-band top and 5.48 eV below the conduction-band bottom. (0/−1) lies 4.14 eV above the valence-band top and 1.85 eV below the conduction-band bottom.", "Counting from the valence-band top, the study from r²SCAN's energies, in HSE06's gap of 5.2 eV, has (+2/+1) at 0.26 eV; (+1/0) at 0.90 eV; (0/−1) at 3.68 eV. That puts (+2/+1) 4.97 eV, (+1/0) 4.33 eV and (0/−1) 1.55 eV below HSE06's conduction-band bottom.", "At a charge of −1, with four unpaired electrons and 91% of the atoms' spin on one Fe, it has 4 N at 2.04 to 2.08 Å, where Ga had 4 N at 1.94 Å. At a charge of 0, with five unpaired electrons and 85% of the atoms' spin on one Fe, it has 4 N at 1.96 Å, where Ga had 4 N at 1.94 Å. At a charge of +1, with four unpaired electrons and 81% of the atoms' spin on one Fe, it has 4 N at 1.92 to 2.02 Å, where Ga had 4 N at 1.94 Å.", "The defect's own relaxation in DD-RSH-CAM gained 0.48 eV at +3, 0.29 eV at +2, 0.15 eV at +1, 0.01 eV at 0, 0.04 eV at −1, 0.06 eV at −2 and 0.19 eV at −3.", "At a charge of −1 the defect can capture a hole from the valence-band top, which frees 4.14 eV. The atoms then move, by 0.8 amu^½ Å in mass-weighted distance, and give 0.79 eV to phonons, so the emission peaks at 3.35 eV. Of that relaxation, 0.26 eV is the correction for the cell's size, mostly for the ions' polarisation beyond it. The motion and its forces are only those within the cell. By the forces that set off that motion, the phonons' mean energy is 87 meV, and so the Huang–Rhys factor is 9.1. That makes the band 0.62 eV wide at half its height in the cold, and 0.64 eV at 300 K. The two states' parabolas cross 3.5 eV up, which is the classical barrier to capture without light. Any error in DD-RSH-CAM's gap passes into these energies. Stiff modes rule the phonons' mean energy, so the Huang–Rhys factor is a lower bound. This isn't the light of a transition within Fe's own d or f shells, which wasn't calculated. This hybrid's light, as it's calculated here, wasn't checked against measurement.", "Where Fe has a partly filled d or f shell, its levels are less sure, since its starting structures and spins come from semilocal functionals, and a hybrid too can misplace such a shell.", "The search can miss holes that are trapped on separate anions, and the hybrid was given a further start for them only where its notes say so, on one choice of atoms. So a state with several holes may lie lower than any here, by some tenths of an eV or more, which would move or add levels on the valence band's side."]}, "run_times": ["HSE06 single point, with a search for lower states, in our DFT code, 2 runs (64 atoms): 99 to 277 s each on 8 vCPUs (AMD EPYC, Intel Xeon).", "HSE06 relaxation, with a search for lower states, in our DFT code, 9 runs (64 atoms): 53 to 1,247 s each on 8 vCPUs (AMD EPYC, Intel Xeon).", "HSE06 band edges of the host in our DFT code (16 atoms): 16 s on 16 vCPUs (AMD EPYC).", "HSE06 relaxation of the host's own cell in our DFT code (16 atoms): 155 s on 8 vCPUs (Intel Xeon).", "HSE06 band edges of the host in our DFT code (16 atoms): 84 s on 8 vCPUs (Intel Xeon).", "DD-RSH-CAM single point, with a search for lower states, in our DFT code, 2 runs (64 atoms): 124 to 176 s each on 8 vCPUs (AMD EPYC).", "DD-RSH-CAM relaxation, with a search for lower states, in our DFT code, 9 runs (64 atoms): 70 to 2,094 s each on 8 vCPUs (AMD EPYC, Intel Xeon).", "DD-RSH-CAM band edges of the host in our DFT code (16 atoms): 28 s on 16 vCPUs (AMD EPYC).", "DD-RSH-CAM relaxation of the host's own cell in our DFT code (16 atoms): 94 s on 8 vCPUs (AMD EPYC).", "DD-RSH-CAM band edges of the host in our DFT code (16 atoms): 79 s on 8 vCPUs (AMD EPYC).", "HSE06 single point of a reference in our DFT code, 2 runs (1 to 4 atoms): 38 to 76 s each on 8 vCPUs (AMD EPYC).", "r²SCAN single point, with a search for lower states, in our DFT code, 5 runs (64 atoms): 20 to 260 s each on 8 vCPUs (AMD EPYC, Intel Xeon).", "r²SCAN single point of a reference in our DFT code, 2 runs (1 to 4 atoms): 4 s each on 8 vCPUs (AMD EPYC)."]}